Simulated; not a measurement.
{"formula": "Ba3Cu2Al2F16", "space_group": "P2_1", "property": "refractive index and optical absorption", "method": {"name": "r²SCAN by independent particles, moved to HSE06's gap, without excitons, local fields, phonons or spin–orbit coupling", "program": "dft", "known_error": "We have no test on magnets, and in our tests on 54 other crystals with direct gaps over 1.2 eV, it missed the refractive index measured below the gap by 3% on average."}, "notes": ["The onsets share the error of HSE06's gap. In our tests on 44 magnetic insulators of 3d metals, HSE06 missed the measured gap, mostly an edge of absorption, by 0.7 eV on average, and was usually too wide.", "Coordinates of k are in the reciprocal axes of the conventional cell.", "The remaining notes are on the crystal's structure and ground state.", "r²SCAN can choose the wrong magnetic order, or give one to a crystal that really has none."], "caution": "Some of these results are doubtful; see the notes after them.", "values": {"refractive_index_at_long_wavelengths": 1.47, "electronic_permittivity": 2.16, "refractive_index_at_589_nm": 1.48, "refractive_index_at_589_nm_by_polarisation": {"at 21° from a": 1.47, "along b": 1.48, "at 28° from c": 1.48}, "birefringence_at_long_wavelengths": 0.017, "birefringence_at_589_nm": 0.018, "abbe_number": 110, "onset_of_direct_absorption_at_1_per_μm_eV": 5.1, "onset_above_band_gap_eV": 0.01, "onset_of_direct_absorption_at_10_per_μm_eV": 8.08, "direct_absorption_at_589_nm_per_μm": 0, "efficiency_of_an_ideal_solar_cell_0.5_μm_thick_by_direct_absorption_percent": 0.0}, "structure": {"cell": {"a": 7.342, "b": 5.305, "c": 15.983, "beta": 96.51}, "sites": [["Ba", "2a", 0.165, 0, 0.1146], ["Ba", "2a", 0.2532, 0.0716, 0.53], ["Ba", "2a", 0.3111, 0.019, 0.8163], ["Cu", "2a", 0.2157, 0.5481, 0.3047], ["Cu", "2a", 0.4375, 0.0726, 0.3291], ["Al", "2a", 0.0804, 0.5816, 0.6593], ["Al", "2a", 0.33, 0.5256, 0.9755], ["F", "2a", 0.0337, 0.3868, 0.3663], ["F", "2a", 0.0518, 0.6318, 0.2099], ["F", "2a", 0.0571, 0.6328, 0.7675], ["F", "2a", 0.1022, 0.56, 0.5464], ["F", "2a", 0.1379, 0.9282, 0.3623], ["F", "2a", 0.1435, 0.7358, 0.9471], ["F", "2a", 0.1851, 0.2585, 0.956], ["F", "2a", 0.2089, 0.2995, 0.678], ["F", "2a", 0.2925, 0.7644, 0.6707], ["F", "2a", 0.3015, 0.5362, 0.0841], ["F", "2a", 0.367, 0.2534, 0.2307], ["F", "2a", 0.3893, 0.3945, 0.3894], ["F", "2a", 0.4001, 0.5148, 0.8727], ["F", "2a", 0.4057, 0.7614, 0.2632], ["F", "2a", 0.4699, 0.8206, 0.9925], ["F", "2a", 0.4997, 0.4195, 0.5674]], "relaxed_in": "r²SCAN", "starting_structure": "a measured one from the Crystallography Open Database"}, "ground_state": {"method": "r²SCAN", "program": "dft", "energy_above_hull_meV_per_atom": 0, "magnetic_order": "ferrimagnetic"}, "notes_on_the_results": {"notes": ["Every transition is moved up by 3.39 eV, which makes the least direct gap 5.09 eV, as in HSE06. That is also its band gap.", "The transition across r²SCAN's least direct gap, at the zone-boundary point k = (0, 0, 0.5), is forbidden or nearly so: its Kane energy 2|p|²/m is under 0.01 eV. No transition at that point up to 3.0 eV higher has a mean Kane energy of 1 eV.", "Some polarisation reaches 1 per μm at 5.09 eV, but from 5.32 to 5.71 eV none does, and only at 6.00 eV do they all. The first polarisation lies along b and the last at 44° from a, 90° apart. In between, the strongest absorption falls back to 0.00 per μm, at 5.52 eV.", "Up to 12 eV, the mean ε₂, smoothed, has peaks of 0.18 at 6.2 eV and 0.47 at 8.7 eV.", "The shift exceeds the gap that it corrects, so the strength of the absorption near the edge is uncertain. Where that absorption is strong, the index is uncertain too, even at long wavelengths. In a magnet one shift for all transitions is crude, and those within an ion's own shell, which colour many such crystals, are missing.", "A weaker band lies below the main absorption, and the onset at 1 per μm may be either's.", "The remaining notes are on the crystal's structure and ground state.", "Its opposed Cu moments are equal, as in an antiferromagnet, and it counts as ferrimagnetic only because no symmetry relates their sites.", "Without a U, the gap in r²SCAN of a compound with moments on an open d shell can be several times too narrow."]}, "run_times": {"this_property": ["HSE06 single point with band energies (46 atoms, 12 k-points, bands at 7 k-points, spin-polarised): 2.2 min on 32 vCPUs (AMD EPYC).", "r²SCAN single point with independent-particle optics, 2 runs (46 atoms, 60 k-points, spin-polarised): 2.7 min (1 k-point for the optics, 95 empty bands) and 26 min (164 empty bands) on 16 vCPUs (AMD EPYC).", "Together these used 8.9 vCPU-hours."]}}